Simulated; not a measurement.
{"formula": "Bi2(SeO3)2(SeO4)", "space_group": "C2/c", "property": "doping limits", "method": {"name": "r²SCAN supercells of the charged native defects, at one k-point, corrected for their size, and set against HSE06's band edges", "program": "VASP 6.6.1, with our DFT code for the band edges and the permittivity, and pydefect 0.10.1 for the correction", "known_error": "Where two crystals' limits differed by 0.75 eV or more, the one with the lower value had reached the higher measured carrier density in 26 of 26 p-type pairs, mostly against three oxides, and 36 of 47 n-type ones, and in wide gaps the limits can be too hopeful by 0.7 eV or more."}, "notes": ["A limit is the Fermi level at which the first of these native defects costs nothing, and says nothing of whether a dopant dissolves or is shallow.", "The remaining notes are on the crystal's structure and ground state.", "With spin–orbit coupling a gap in r²SCAN is usually too narrow, so it needn't be nearer the real one than the gap without."], "caution": "The crystal's structure or ground state is in some doubt; see the notes after the results.", "structure": {"cell": {"a": 15.994, "b": 7.568, "c": 8.089, "beta": 112.99}, "sites": [["Bi", "8f", 0.18, 0.1536, 0.1505], ["Se", "4e", 0, 0.8911, 0.25], ["Se", "8f", 0.1261, 0.4271, 0.4675], ["O", "8f", 0.0196, 0.2282, 0.9318], ["O", "8f", 0.0927, 0.0121, 0.305], ["O", "8f", 0.1294, 0.3747, 0.2654], ["O", "8f", 0.1914, 0.2711, 0.6112], ["O", "8f", 0.2053, 0.3995, 0.0185]], "relaxed_in": "r²SCAN", "starting_structure": "a measured one from the Crystallography Open Database"}, "values": {"host_band_gap_eV": 4.99, "p_type_limit_above_valence_band_eV": null, "n_type_limit_below_conduction_band_eV": null, "growth_for_these_limits": "the one that needs the least gas"}, "ground_state": {"method": "r²SCAN", "program": "our DFT code", "energy_above_hull_meV_per_atom": 0, "magnetic_order": "none"}, "notes_on_the_results": {"notes": ["The limits are from vacancies of Bi, Se and O; the vacancies of whole SeO₄ and SeO₃ groups; interstitial Bi, Se and O; the antisites Bi on Se, Bi on O, Se on Bi, Se on O, O on Bi and O on Se. Of the sites of O, only three were calculated. Net charges are in brackets, with any spin. The elements' usual charges are no guide here, so each is taken with its electrons paired at growing charges of both signs, up to one that is too great for it, and beyond 4 only as far as its ions' full charges lead. Unpaired electrons are tried where one of those states has a level for them. A listed state needn't be the defect's stable one anywhere in the gap, and at a high charge may include carriers that the host traps beside it. A defect that rebuilds its bonds in a way that wasn't calculated may cost less, which would make a limit too hopeful. No group was calculated as an interstitial. The supercell has 90 atoms, and its images lie 9.7 Å apart. There, at one mean-value k-point, away from Γ, VASP relaxed 300 defect structures with PBEsol, and then, with r²SCAN, each defect's best at each charge that it held. A relaxation stops, often at its first step in the second functional, once it is predicted to gain under 4 meV more in the first or 8 meV in the second, and that gain is counted. One that runs out of steps may have up to 50 meV left. The size correction (after Kumagai and Oba) uses a static permittivity of 12 to 22 by axis.", "Aligned by the mean electrostatic potential, HSE06's valence-band top lies 0.58 eV below r²SCAN's, and its conduction-band bottom 0.38 eV above r²SCAN's, whose gap is 4.03 eV with the supercell's settings. These values leave out spin–orbit coupling, which narrows the ground state's gap by 0.41 eV. HSE06 can make a gap this wide too narrow, and both limits too hopeful. In our tests the limits were up to 0.7 eV too hopeful in main-group oxides and nitrides, and the gaps fell shortest in salts, while those of titanates and a tantalate were about right. The chemical potentials are bounded by the crystal's competing phases, calculated in our DFT code with r²SCAN at 0 K, and by O₂ at 1000 K and 1 bar, with free energies from CODATA and the NIST-JANAF tables. Any lower form of its own formula is ignored.", "p-type limit: not settled, since the whole cell rearranged around one form of interstitial Bi (3+), interstitial Bi (5+), one form of Se on O (4+), one form of Se on O (6+) and Se on O (8+), which might pin first. The structures that did settle put it at 0.99 eV or more, counted from the valence-band top into the gap. With the Fermi level at that value, the SeO₄ vacancy (2+) costs nothing. This is with chemical potentials, counted from the elements at 0 K, of −3.58 eV for Bi, −1.30 eV for Se and −0.41 eV for O, in equilibrium with solid SeO₂ from the Materials Project and solid Bi₂(SeO₃)₃ from the Materials Project. By these energies the crystal can't form from O₂ at 1000 K and 1 bar (−1.10 eV for O), so the growth that needs the least of that gas is taken, whether or not it is the best. For p-type doping it is usually the worst.", "In that growth, with the Fermi level at the valence-band top, the formation energies, in the order in which the donors would pin it, are −1.98 eV for the SeO₄ vacancy (2+), −3.61 eV for interstitial Se (4+), −1.59 eV for the O vacancy (2+), −0.76 eV for Se on Bi (+), −1.49 eV for the SeO₃ vacancy (2+), −3.63 eV for Bi on O (5+), −2.89 eV for Se on O (4+), −3.94 eV for Se on O (6+), −1.77 eV for interstitial Se (3+, spin 1/2), −2.90 eV for Se on O (5+, spin 1/2), −1.58 eV for Se on O (3+, spin 1/2), −1.57 eV for interstitial Bi (3+), −1.43 eV for Bi on O (3+), −1.34 eV for Bi on Se (4+, spin 1/2), −0.90 eV for Bi on Se (3+), −0.32 eV for interstitial Se (2+), −0.22 eV for Se on O (2+), 0.04 eV for interstitial O (2+), 0.18 eV for interstitial O (3+, spin 1/2), 0.20 eV for the O vacancy (+, spin 1/2), 0.92 eV for the Se vacancy (2+), 0.99 eV for Bi on O (2+, spin 1/2), 1.00 eV for interstitial Bi (2+, spin 1/2), 1.58 eV for Bi on Se (2+, spin 1/2), 1.66 eV for O on Se (2+), 1.16 eV for interstitial Se (+, spin 1/2), 1.21 eV for interstitial O (+, spin 1/2), 1.75 eV for the Bi vacancy (+), 1.82 eV for the Se vacancy (+, spin 1/2), 1.89 eV for interstitial Bi (+), 1.97 eV for Se on O (+, spin 1/2), 2.18 eV for Bi on Se (+), 2.23 eV for O on Se (+, spin 1/2), 3.65 eV for O on Bi (+) and 3.95 eV for Bi on O (+). Where a defect costs more at a greater charge, by these energies it never takes that charge with the Fermi level in the gap. For a lower form of interstitial Bi (2+, spin 1/2), interstitial Se (6+) and Bi on O (7+) there is only a rough estimate from PBEsol, by which each would pin the Fermi level later. Around the SeO₄ vacancy (2+), its 4 nearest Bi (at first 3.41 to 3.84 Å away) move by 0.1 to 0.4 Å outwards, its 6 nearest O (at first 3.74 to 3.85 Å away) move by under 0.05 Å on average, and its 2 nearest Se (at first 4.07 Å away) move about 0.1 Å inwards, counted from where the group's middle was.", "n-type limit: not settled, since the whole cell rearranged around one form of the O vacancy (2−), one form of the O vacancy (4−), the SeO₄ vacancy (4−), the SeO₃ vacancy (4−), one form of interstitial O (4−), O on Bi (7−) and O on Se (8−), which might pin first. The structures that did settle put it at 2.21 eV or more, counted from the conduction-band bottom into the gap. With the Fermi level at that value, the Bi vacancy (3−) and the O vacancy (2−) cost nothing. This is with chemical potentials, counted from the elements at 0 K, of −3.29 eV for Bi, −1.49 eV for Se and −0.41 eV for O, in equilibrium with solid Bi₂(SeO₃)₃ from the Materials Project. By these energies the crystal can't form from O₂ at 1000 K and 1 bar (−1.10 eV for O), so the growth that needs the least of that gas is taken, whether or not it is the best. For p-type doping it is usually the worst.", "In that growth, with the Fermi level at the conduction-band bottom, the formation energies, in the order in which the acceptors would pin it, are −6.62 eV for the Bi vacancy (3−), −4.41 eV for the O vacancy (2−), −10.75 eV for the Bi vacancy (5−), −6.39 eV for Bi on Se (3−), −4.23 eV for interstitial O (2−), −6.26 eV for Se on Bi (3−), −12.01 eV for the Se vacancy (6−), −8.00 eV for the Se vacancy (4−), −7.90 eV for interstitial O (4−), −7.87 eV for the Bi vacancy (4−, spin 1/2), −5.62 eV for the O vacancy (3−, spin 1/2), −5.62 eV for interstitial O (3−, spin 1/2), −9.35 eV for the Se vacancy (5−, spin 1/2), −7.34 eV for the O vacancy (4−), −1.76 eV for Bi on Se (−), −3.42 eV for Bi on Se (2−, spin 1/2), −6.65 eV for O on Se (4−), −3.19 eV for the Bi vacancy (2−, spin 1/2), −3.17 eV for Se on Bi (2−, spin 1/2), −4.64 eV for the Se vacancy (3−, spin 1/2), −4.55 eV for O on Bi (3−), −4.25 eV for O on Se (3−, spin 1/2), −4.09 eV for the SeO₃ vacancy (3−, spin 1/2), −5.42 eV for Se on O (4−), −1.34 eV for the O vacancy (−, spin 1/2), −2.54 eV for the SeO₃ vacancy (2−), −1.05 eV for Se on Bi (−), −1.93 eV for O on Bi (2−, spin 1/2), −2.71 eV for Se on O (3−, spin 1/2), −1.61 eV for O on Se (2−), −1.96 eV for interstitial Se (3−, spin 1/2), −1.13 eV for the Se vacancy (2−), −1.01 eV for Se on O (2−), −0.49 eV for interstitial O (−, spin 1/2), −0.97 eV for interstitial Se (2−), −0.21 eV for the Bi vacancy (−), 0.28 eV for the SeO₃ vacancy (−, spin 1/2), 1.99 eV for Bi on O (3−), 0.79 eV for O on Bi (−), 1.23 eV for the Se vacancy (−, spin 1/2), 1.24 eV for O on Se (−, spin 1/2), 2.57 eV for Bi on O (2−, spin 1/2), 1.66 eV for interstitial Bi (−), 1.88 eV for Se on O (−, spin 1/2), 2.32 eV for interstitial Se (−, spin 1/2) and 5.63 eV for Bi on O (−). For a lower form of the Se vacancy (2−), the SeO₄ vacancy (2−), interstitial Bi (3−), interstitial Se (4−), a lower form of Bi on O (−), a lower form of Bi on O (3−), Bi on O (4−), a lower form of Se on O (2−), Se on O (5−), O on Bi (5−) and O on Se (6−) there is only a rough estimate from PBEsol, by which each would pin the Fermi level later. Around the Bi vacancy (3−), its 5 nearest O (at first 2.21 to 2.55 Å away) move by up to 0.4 Å outwards.", "The Bi vacancy (3+), the Bi vacancy (2+), the Se vacancy (4+), the Se vacancy (3+), the O vacancy (4+), the O vacancy (3+), the SeO₄ vacancy (4+), the SeO₄ vacancy (3+), the SeO₃ vacancy (4+), the SeO₃ vacancy (3+), interstitial O (4+), Bi on O (4+), Se on Bi (3+), Se on Bi (2+), O on Bi (3+), O on Bi (2+), O on Se (4+) and O on Se (3+) are left out, since each doesn't hold that charge here, and takes electrons from the valence band or from distant atoms. Whether a defect holds a charge was tested only in PBEsol or r²SCAN, so a state that is left out might be held with the Fermi level between r²SCAN's band edge and HSE06's. One of the runs for O on Bi (5−) gave no usable energy, so a cheaper form may have been missed. A hole or an electron in a wide orbital that is made of a band's own states is taken to move with that band's edge from r²SCAN to HSE06. The formation energies above include that change, which is 0.58 eV for interstitial O (3+, spin 1/2).", "The remaining notes are on the crystal's structure and ground state.", "The ground state's band edges weren't searched for again with spin–orbit coupling, so its gap with that may be too wide.", "Without spin–orbit coupling, a wide gap in r²SCAN of an oxide of Bi is typically within about 10% of the measured edge of absorption."]}, "run_times": {"this_property": ["Our DFT code, r²SCAN single point (30 atoms, 3×3×3 k-mesh): 13 s on 4 vCPUs (AMD EPYC 9R45).", "Our DFT code, HSE06 single point with band energies (30 atoms, 16 k-points, bands at 3 k-points): 1.7 min on 16 vCPUs (AMD EPYC).", "Our DFT code, r²SCAN single point with band energies (30 atoms, 48 k-points, bands at 4 k-points): 16 s on 4 vCPUs (AMD EPYC 9R45).", "Our DFT code, r²SCAN DFPT Γ-point phonons, permittivity and Born charges with their ground state (30 atoms, 3×3×3 k-mesh, 3×3×3 k-mesh for the density and further k-points of its own for the field's response): 75 s on 16 vCPUs (AMD EPYC).", "pydefect, finite-size charge corrections, 381 runs: 2 to 4 s each on 4 vCPUs, summing to 15 min.", "Our DFT code, r²SCAN DFPT permittivity and Born charges with their ground state (30 atoms, 3×3×3 k-mesh, 3×3×3 k-mesh for the density and further k-points of its own for the field's response): 26 s on 16 vCPUs (AMD EPYC).", "Our DFT code, RPA@r²SCAN dielectric matrix at one q-point with its ground state (30 atoms, 1 k-point, 1,880 empty bands, 150 eV screening cutoff): 51 s on 16 vCPUs (AMD EPYC).", "Our DFT code, DD-RSH-CAM single point (30 atoms, 16 k-points): 2.0 min on 16 vCPUs (AMD EPYC).", "Our DFT code, DD-RSH-CAM's screened stand-in single point with band energies (30 atoms, 16 k-points, bands at 3 k-points): 3.2 min on 16 vCPUs (AMD EPYC).", "Its runs, timed or not, include those on the perfect crystal, and any on an element, but not those behind its hull of competing phases."]}}